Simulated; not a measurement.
{"formula": "TaVW4", "space_group": "P4/mmm", "property": "plasma frequency and Fermi velocity", "method": {"name": "r²SCAN", "program": "The DFT code and BoltzTraP2 26.3.1", "known_error": "In our tests on 28 metals, its plasma frequencies missed the measured ones by 13% in the median and were mostly too high, most of all in the magnets Fe and FeSn, at 1.7 and 2.6 times the measured."}, "notes": ["BoltzTraP2 interpolated the bands from 216 irreducible k-points. The sums over the Fermi surface are at 300 K, without spin–orbit coupling. The plasma frequency is Drude's, unscreened. All electrons are taken to have one mean free path λ, which isn't calculated. Correlations that make electrons heavier are left out."], "structure": {"cell": {"a": 3.154, "c": 9.482}, "sites": [["Ta", "1a", 0, 0, 0], ["V", "1d", 0.5, 0.5, 0.5], ["W", "2g", 0, 0, 0.339], ["W", "2h", 0.5, 0.5, 0.1753]], "relaxed_in": "r²SCAN", "starting_structure": "a calculated one from the Alexandria database"}, "values": {"plasma_frequency_eV": 6.34, "rms_fermi_velocity_1e5_m_per_s": 7.92, "resistivity_times_mean_free_path_1e-16_ohm_m2": 10.3, "lowest_plasma_frequency_eV": 5.67, "highest_plasma_frequency_eV": 6.65, "resistivity_times_mean_free_path_along_best_axis_1e-16_ohm_m2": 9.3, "resistivity_times_mean_free_path_along_worst_axis_1e-16_ohm_m2": 13.0}, "ground_state": {"method": "r²SCAN", "program": "dft", "energy_above_hull_meV_per_atom": 15, "magnetic_order": "none"}, "notes_on_the_results": {"notes": ["The plasma frequency is 6.65 eV in the ab plane and 5.67 along c, with a root mean square of 6.34. On their own k-mesh, these sums have 0.39 states per eV and atom at the Fermi level.", "The resistivity times λ is 9.30 × 10⁻¹⁶ Ω m² in the ab plane and 13.0 along c, with a harmonic mean of 10.3."]}, "run_times": {"this_property": ["r²SCAN single point with band energies, 3 runs (6 atoms, 486 k-points): from 14 s (bands at 90 k-points) to 26 s (bands at 320 k-points) on 4 vCPUs (AMD EPYC), summing to 60 s.", "BoltzTraP2, band interpolation and Boltzmann transport, 2 runs (6 atoms): 11 s (7 bands, 90 irreducible k-points) and 14 s (8 bands, 216 irreducible k-points) on 4 vCPUs (AMD EPYC).", "Together these used 5.7 vCPU-minutes."]}}